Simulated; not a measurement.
{"formula": "CaNiAg", "space_group": "Imma", "property": "relaxed structure and formation energy", "method": {"name": "r²SCAN", "program": "dft", "known_error": "On alloys and other crystals with few anions or none in our tests, it missed measured formation enthalpies by 0.05 eV per atom and volumes by 1.5% on average. Its competing phases and elements may have used any of our builds. Put on one zero, their energies agreed within 0.13 meV per atom in nine of ten, but about one magnetic run in fifty ended in another state."}, "notes": ["The hull is built from a list of measured and predicted phases of these elements, in the same method. Most of those were relaxed by a learned potential and then loosely by DFT, which in a few left the potential's cell as it was.", "In our tests the cohesive energies of 22 transition metals missed by 0.4 eV per atom on average, and a compound carries its elements' errors in proportion.", "The states at the Fermi level are averaged over about 0.1 eV.", "The formation energy is relative to fcc Ca, ferromagnetic fcc Ni and fcc Ag.", "Our list of phases has no other structure of this formula, so none was compared."], "values": {"formation_energy_eV_per_atom": -0.109, "energy_above_hull_meV_per_atom": 103, "cohesive_energy_eV_per_atom": 3.31, "band_gap_eV": 0.0, "states_at_fermi_level_per_eV_per_atom": 0.43, "unenhanced_sommerfeld_coefficient_mJ_per_K2_per_mol_of_atoms": 1.02, "density_g_per_cm3": 6.25, "volume_Å3_per_atom": 18.29, "magnetic_order": "none", "dimensions_of_bonding": 3, "is_polar": false, "nearest_neighbours_Å": {"Ni–Ni": 2.65, "Ni–Ag": 2.67, "Ca–Ni": 3.01}, "neighbours": {"Ca": "6 Ni (2 at 3.01 and 4 at 3.25 Å), 6 Ag (4 at 3.11 and 2 at 3.18 Å) and 4 Ca (2 at 3.26 and 2 at 3.33 Å)", "Ni": "2 Ni at 2.65 Å, 4 Ag at 2.67 Å and 6 Ca (2 at 3.01 and 4 at 3.25 Å) [icosahedron]", "Ag": "4 Ni at 2.67 Å, 2 Ag at 2.79 Å and 6 Ca (4 at 3.11 and 2 at 3.18 Å) [icosahedron]"}, "lowest_mixture_of_other_formulas": [{"formula": "Ca2Ni7", "space_group": "R-3m", "share_of_atoms": 0.429, "formation_energy_eV_per_atom": -0.105, "structure_is_from": "the Materials Project"}, {"formula": "CaAg2", "space_group": "Imma", "share_of_atoms": 0.286, "formation_energy_eV_per_atom": -0.28, "structure_is_from": "the Materials Project"}, {"formula": "CaAg", "space_group": "Cmcm", "share_of_atoms": 0.286, "formation_energy_eV_per_atom": -0.306, "structure_is_from": "the Materials Project"}], "energy_above_that_mixture_meV_per_atom": 103}, "structure": {"cell": {"a": 5.571, "b": 5.304, "c": 7.427}, "sites": [["Ca", "4e", 0, 0.25, 0.6356], ["Ni", "4a", 0, 0, 0], ["Ag", "4c", 0.25, 0.25, 0.25]], "relaxed_in": "r²SCAN", "before_relaxation": {"source": "a guess, made by putting other elements into a known structure and scaling its cell", "space_group": "Imma", "cell": {"a": 5.18, "b": 5.618, "c": 7.537}, "sites": [["Ca", "4e", 0, 0.25, 0.6227], ["Ni", "4a", 0, 0, 0], ["Ag", "4c", 0.25, 0.25, 0.25]]}}, "notes_on_the_results": {"notes": ["DFT reaches this structure both by itself and after a learned potential has taken the relaxation's first steps. No distortion of lower symmetry was looked for, except any that an order of spins or orbitals brings, so the crystal may be unstable against one.", "No lower state came from starting with parallel or opposed spins."]}, "run_times": {"relaxation_and_ground_state": ["The learned potential PET-OMat, first guess at the structure, which DFT may not use (6 atoms): 7 s on 4 vCPUs (AMD EPYC).", "r²SCAN single point, 12 runs: from 6 s (6 atoms, 320 k-points, light settings) to 24 s (6 atoms, 10×10×10 k-mesh) on 4 vCPUs (AMD EPYC), summing to 2.5 min.", "r²SCAN single point, 2 runs (12 atoms, spin-polarised, light settings): 14 s (160 k-points) and 20 s (192 k-points) on 16 vCPUs (AMD EPYC).", "r²SCAN relaxation, 3 runs (6 atoms): from 7 s (5×5×5 k-mesh, 2 steps) to 19 s (7×7×7 k-mesh, 5 steps) on 4 vCPUs (AMD EPYC), summing to 39 s.", "r²SCAN relaxation (6 atoms, 10×10×10 k-mesh, 5 steps): 12 s on 16 vCPUs (AMD EPYC).", "r²SCAN single point with band energies (6 atoms, 432 k-points, bands at 322 k-points): 12 s on 16 vCPUs (AMD EPYC).", "Together these used 29 vCPU-minutes."]}}